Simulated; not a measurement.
{"formula": "Ba6BiPo2I3", "space_group": "C2/m", "property": "electric field gradients and quadrupole couplings", "method": {"name": "r²SCAN+rVV10", "program": "dft", "known_error": "In our tests on 74 crystals, 83 quadrupole couplings of various elements lay typically 10% from the measured ones, and within 25% four times in five, though small ones can be far off."}, "notes": ["The gradients are for atoms at rest. Vzz is the tensor's principal value of largest size. A coupling is the size of eQVzz/h, for the isotope's tabulated quadrupole moment Q (Stone, IAEA, INDC(NDS)-0833, 2021, and for Bi arXiv:2503.19488). A site's number counts its element's sites in the structure's order. The gradients are calculated with harder PAW data than usual, which can change the gradients at elements other than Bi by about a tenth.", "Spin–orbit coupling is left out, which can move the gradients at and beside Bi, Po and I. In our tests it moved some heavy elements' by next to nothing, and Bi's in Bi₂Se₃ by over half.", "At Ba1, Ba2, Po, I1 and I2, a coarser mesh of k-points may change the gradient by up to a quarter, or by 0.04 × 10²¹ V/m² where it is small.", "The remaining notes are on the crystal's structure and ground state.", "Nearly all the compounds of Po from which the hull is built are copies of like elements' compounds, so a missing competing phase is likelier than usual."], "values": {"sites": {"Ba1": {"Vzz_1e21_V_per_m2": -2.78, "asymmetry": 0.66, "isotope": "137Ba", "quadrupole_coupling_size_MHz": 15.9, "highest_NQR_line_MHz": 8.49}, "Ba2": {"Vzz_1e21_V_per_m2": -2.81, "asymmetry": 0.66, "isotope": "137Ba", "quadrupole_coupling_size_MHz": 16.1, "highest_NQR_line_MHz": 8.59}, "Bi": {"Vzz_1e21_V_per_m2": 7.41, "asymmetry": 0.05, "Vzz_axis": "at 58° to its shortest bond (to Ba)", "isotope": "209Bi", "quadrupole_coupling_size_MHz": 75.6, "highest_NQR_line_MHz": 12.6}, "Po": {"Vzz_1e21_V_per_m2": 8.07, "asymmetry": 0.02}, "I1": {"Vzz_1e21_V_per_m2": -4.38, "asymmetry": 0.06, "isotope": "127I", "quadrupole_coupling_size_MHz": 72.8, "highest_NQR_line_MHz": 21.8}, "I2": {"Vzz_1e21_V_per_m2": -4.23, "asymmetry": 0.04, "isotope": "127I", "quadrupole_coupling_size_MHz": 70.3, "highest_NQR_line_MHz": 21.1}}}, "structure": {"cell": {"a": 8.738, "b": 15.127, "c": 8.534, "beta": 109.94}, "sites": [["Ba", "4i", 0.2476, 0, 0.7619], ["Ba", "8j", 0.2422, 0.1636, 0.2362], ["Bi", "2a", 0, 0, 0], ["Po", "4g", 0, 0.3337, 0], ["I", "2d", 0, 0.5, 0.5], ["I", "4h", 0, 0.169, 0.5]], "relaxed_in": "r²SCAN+rVV10", "starting_structure": "a guess, made by putting other elements into another crystal's structure, with its cell estimated from like compounds, by learned potentials and a fit to DFT's volumes"}, "ground_state": {"method": "r²SCAN+rVV10", "program": "dft", "energy_above_hull_meV_per_atom": 0, "magnetic_order": "none"}, "notes_on_the_results": {"notes": ["By Löwdin's projections, Bi's p orbital along the axis of Vzz holds 1.32 electrons, and the two across it 1.32 each on average. These counts move charge from anions to cations, so they compare only between sites with like neighbours, and to about 0.03 electron. In our tests an imbalance of under 0.2 electron followed the gradient poorly."]}, "run_times": {"this_property": ["r²SCAN+rVV10 single point with electric field gradients, 2 runs (12 atoms, 800 eV cutoff): 1.8 min (192 k-points) and 2.5 min (360 k-points) on 16 vCPUs (Intel Xeon).", "r²SCAN+rVV10 single point (12 atoms, 192 k-points): 86 s on 16 vCPUs (Intel Xeon).", "Together these used 93 vCPU-minutes."]}}